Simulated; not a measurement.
{"formula": "HfV2", "space_group": "Fd-3m", "property": "sound speeds, the Debye temperature, and rough estimates of the thermal conductivity", "method": {"name": "Christoffel's equation for sound, starting from the crystal as relaxed in BLYP", "program": "dft", "in_general": "The elastic constants, from strained cells in the ground state's own method, give the speeds and the Debye temperature. Cahill's model gives the conductivity of a glass, and Slack's formula a rough one for the crystal, with no scattering calculated and the anharmonicity guessed from Poisson's ratio. In our test on 51 measured crystals, with r²SCAN's elastic constants, Slack's was typically off by a factor of 2.6, either way. The ground state's own program gives the stresses. Our own scripts fit the elastic constants to them, and apply the published formulas."}, "values": {"longitudinal_sound_speed_of_a_polycrystal_in_km/s": null, "shear_sound_speed_of_a_polycrystal_in_km/s": null, "Debye_mean_of_the_sound_speeds_in_km/s": null, "highest_sound_speed_in_any_direction_in_km/s": null, "lowest_sound_speed_in_any_direction_in_km/s": null, "acoustic_impedance_of_a_polycrystal_in_MRayl": null, "Debye_temperature_from_the_elastic_constants_in_K": null, "least_lattice_thermal_conductivity_at_300_K_by_Cahill's_model_in_W/(m_K)": null, "lattice_thermal_conductivity_at_300_K_by_Slack's_formula_in_W/(m_K)": null}, "structure": {"origin_choice": 2, "cell": {"a": 7.384}, "sites": [["Hf", "8a", 0.125, 0.125, 0.125], ["V", "16d", 0.5, 0.5, 0.5]], "relaxed_in": "BLYP", "starting_structure": "a measured one from the Crystallography Open Database"}, "notes_on_the_results": {"notes": ["Sound, from the elastic constants by the DFT code's BLYP: there are no speeds to give.", "Elastic constants in GPa (atoms relaxed under strains of about 2%): C₁₁ = 136, C₁₂ = 137, C₄₄ = −0.6.", "No moduli are given, since the strain ε₆ costs too little to tell whether the crystal is mechanically stable."]}, "run_times": {"this_calculation": ["BLYP relaxation in a fixed cell for the elastic constants, 2 runs (6 atoms, 13×13×13 k-mesh, 3 steps): 55 to 63 s each on 16 vCPUs (Intel Xeon)."]}}